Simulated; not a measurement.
{"formula": "C20H14CdO10", "space_group": "P-1", "property": "electric field gradients and quadrupole couplings", "method": {"name": "r²SCAN+rVV10", "program": "dft", "known_error": "In our tests on 74 crystals, 83 quadrupole couplings of various elements lay typically 10% from the measured ones, and within 25% four times in five, though small ones can be far off."}, "notes": ["The gradients are for atoms at rest. Vzz is the tensor's principal value of largest size. A coupling is the size of eQVzz/h, for the isotope's tabulated quadrupole moment Q (Stone, IAEA, INDC(NDS)-0833, 2021). A site's number counts its element's sites in the structure's order.", "Our tests had no ²H. Where water or a CH₃, NH₃ or NH₄ group turns, a measured coupling is an average, and can be far smaller.", "The remaining notes are on the crystal's structure and ground state.", "In a crystal of molecules, the gap in r²SCAN+rVV10 was typically 35 to 45% narrower than by G₀W₀ in our tests."], "caution": "Some of these results are doubtful; see the notes after them.", "structure": {"cell": {"a": 6.608, "b": 6.716, "c": 10.401, "alpha": 94.42, "beta": 91.72, "gamma": 111.37}, "sites": [["Cd", "1a", 0, 0, 0], ["H", "2i", 0.0933, 0.6894, 0.4571], ["H", "2i", 0.1245, 0.6702, 0.9178], ["H", "2i", 0.1296, 0.424, 0.0846], ["H", "2i", 0.1578, 0.1961, 0.3718], ["H", "2i", 0.1702, 0.687, 0.6933], ["H", "2i", 0.226, 0.7096, 0.2347], ["H", "2i", 0.4557, 0.2512, 0.2226], ["C", "2i", 0.2308, 0.1986, 0.7514], ["C", "2i", 0.2548, 0.7119, 0.4962], ["C", "2i", 0.2985, 0.7115, 0.6267], ["C", "2i", 0.322, 0.2235, 0.4082], ["C", "2i", 0.3686, 0.2255, 0.5393], ["C", "2i", 0.3879, 0.735, 0.275], ["C", "2i", 0.4216, 0.7423, 0.4105], ["C", "2i", 0.4473, 0.2404, 0.8057], ["C", "2i", 0.4897, 0.2555, 0.3257], ["C", "2i", 0.4979, 0.2542, 0.949], ["O", "2i", 0.0058, 0.3063, 0.1155], ["O", "2i", 0.064, 0.1686, 0.8087], ["O", "2i", 0.2031, 0.1942, 0.6199], ["O", "2i", 0.3141, 0.6212, 0.0096], ["O", "2i", 0.3592, 0.1407, 0.0196]], "relaxed_in": "r²SCAN+rVV10", "starting_structure": "a measured one from the Crystallography Open Database"}, "values": {"sites": {"Cd": {"Vzz_1e21_V_per_m2": 10.7, "asymmetry": 0.47}, "H1": {"Vzz_1e21_V_per_m2": 2.81, "asymmetry": 0.07, "isotope": "2H", "quadrupole_coupling_size_MHz": 0.194, "highest_NQR_line_MHz": 0.149}, "H2": {"Vzz_1e21_V_per_m2": 3.13, "asymmetry": 0.11, "isotope": "2H", "quadrupole_coupling_size_MHz": 0.217, "highest_NQR_line_MHz": 0.169}, "H3": {"Vzz_1e21_V_per_m2": 3.02, "asymmetry": 0.11, "isotope": "2H", "quadrupole_coupling_size_MHz": 0.209, "highest_NQR_line_MHz": 0.162}, "H4": {"Vzz_1e21_V_per_m2": 2.89, "asymmetry": 0.06, "isotope": "2H", "quadrupole_coupling_size_MHz": 0.2, "highest_NQR_line_MHz": 0.153}, "H5": {"Vzz_1e21_V_per_m2": 2.75, "asymmetry": 0.07, "isotope": "2H", "quadrupole_coupling_size_MHz": 0.19, "highest_NQR_line_MHz": 0.145}, "H6": {"Vzz_1e21_V_per_m2": 2.71, "asymmetry": 0.04, "isotope": "2H", "quadrupole_coupling_size_MHz": 0.187, "highest_NQR_line_MHz": 0.142}, "H7": {"Vzz_1e21_V_per_m2": 2.65, "asymmetry": 0.06, "isotope": "2H", "quadrupole_coupling_size_MHz": 0.183, "highest_NQR_line_MHz": 0.14}, "C1": {"Vzz_1e21_V_per_m2": -3.56, "asymmetry": 0.39}, "C2": {"Vzz_1e21_V_per_m2": 3.16, "asymmetry": 0.28}, "C3": {"Vzz_1e21_V_per_m2": 2.91, "asymmetry": 0.07}, "C4": {"Vzz_1e21_V_per_m2": 2.37, "asymmetry": 0.35}, "C5": {"Vzz_1e21_V_per_m2": -4.01, "asymmetry": 0.38}, "C6": {"Vzz_1e21_V_per_m2": 4.77, "asymmetry": 0.13}, "C7": {"Vzz_1e21_V_per_m2": 2.1, "asymmetry": 0.25}, "C8": {"Vzz_1e21_V_per_m2": -1.5, "asymmetry": 0.81}, "C9": {"Vzz_1e21_V_per_m2": 3.84, "asymmetry": 0.21}, "C10": {"Vzz_1e21_V_per_m2": 3.46, "asymmetry": 0.13}, "O1": {"Vzz_1e21_V_per_m2": -10.8, "asymmetry": 0.92, "Vzz_axis": "at 83° to the line to its nearest atom, an H", "isotope": "17O", "quadrupole_coupling_size_MHz": 6.72, "highest_NQR_line_MHz": 1.8}, "O2": {"Vzz_1e21_V_per_m2": -13.3, "asymmetry": 0.44, "Vzz_axis": "at 87° to its shortest bond (to C)", "isotope": "17O", "quadrupole_coupling_size_MHz": 8.21, "highest_NQR_line_MHz": 2.38}, "O3": {"Vzz_1e21_V_per_m2": 15.0, "asymmetry": 0.06, "Vzz_axis": "at 28° to its shortest bond (to C)", "isotope": "17O", "quadrupole_coupling_size_MHz": 9.29, "highest_NQR_line_MHz": 2.79}, "O4": {"Vzz_1e21_V_per_m2": -12.3, "asymmetry": 0.65, "Vzz_axis": "at 90° to its shortest bond (to C)", "isotope": "17O", "quadrupole_coupling_size_MHz": 7.64, "highest_NQR_line_MHz": 2.14}, "O5": {"Vzz_1e21_V_per_m2": -12.3, "asymmetry": 0.73, "Vzz_axis": "at 86° to its shortest bond (to C)", "isotope": "17O", "quadrupole_coupling_size_MHz": 7.63, "highest_NQR_line_MHz": 2.11}}}, "ground_state": {"method": "r²SCAN+rVV10", "program": "dft", "energy_above_hull_meV_per_atom": 195, "magnetic_order": "none"}, "notes_on_the_results": {"notes": ["By Löwdin's projections, O2's p orbital along the axis of Vzz holds 1.81 electrons, and the two across it 1.50 each on average; O3's p orbital along the axis of Vzz holds 1.27 electrons, and the two across it 1.69 each on average; O4's p orbital along the axis of Vzz holds 1.81 electrons, and the two across it 1.52 each on average. These counts move charge from anions to cations, so they compare only between sites with like neighbours, and to about 0.03 electron. In our tests such counts followed large changes of a gradient, but not always those of about 10%.", "Where the asymmetry is near 1, Vzz's sign and axis say little."]}, "run_times": {"this_property": ["r²SCAN+rVV10 single point with electric field gradients (45 atoms, 90 k-points): 18 s on 16 vCPUs (AMD EPYC).", "r²SCAN+rVV10 single point (45 atoms, 90 k-points): 27 s on 16 vCPUs (AMD EPYC).", "Together these used 12 vCPU-minutes."]}}